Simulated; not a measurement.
{"formula": "RbCuPuTe3", "space_group": "Cmcm", "property": "magnetic ground state among collinear orders", "method": {"name": "r²SCAN+rVV10", "program": "dft", "known_error": "On compounds of Ce, Yb and the actinides in our tests, it told rightly whether a magnet has a net moment or is an antiferromagnet in 29 of 41, and gave moments to 30 of 43 that have no magnetic order."}, "notes": ["The moments are spins alone, and a site's is that within a sphere whose radius is about 0.4 of its atom's shortest bond.", "A label such as Te1 counts that element's sites, in the structure's order.", "The values with spin–orbit coupling rest on a further run, with no atom moved and the spins started along c. All the others leave it out. A small change in an actinide's spin doesn't show that the coupling matters little.", "A partly filled 5f shell has several states in r²SCAN, and a calculation can end in one that is up to 0.1 eV per atom above the lowest, with another gap and another ranking of the magnetic orders.", "The moments on plutonium are the spins alone, without the orbital moment, which opposes the spin and is usually as large or larger. The real moments on plutonium, and their order, may be quite different, or they may vanish. With five 5f electrons plutonium's real moment is about 1 μB at most, and with six it is zero, so a larger spin here doesn't mean a larger real moment.", "The ground state's band edges weren't searched for again with spin–orbit coupling, so its gap with that may be too wide. The ground state's two gaps alone don't show whether spin–orbit coupling has inverted the bands."], "caution": "Some of these results are doubtful; see the notes after them.", "values": {"magnetic_order": "antiferromagnetic", "kind_of_order_is_decided_in_this_method": true, "net_moment_μB_per_formula_unit": 0.0, "site_moments_μB": {"Cu": [0.13, -0.13], "Pu": [4.56, -4.56], "Te1": [0.11, -0.11], "Te2": [0.11, -0.11]}, "with_spin_orbit": {"sizes_of_spin_moments_μB": {"Pu": 4.34}}, "without_it_on_the_same_k_points": {"sizes_of_spin_moments_μB": {"Pu": 4.56}}, "list_of_orders": [{"order": "the ground state's order (spins opposed in none of the Pu–Pu pairs at 4.38 Å, none at 5.70 Å and all at 8.19 Å)", "energy_meV_per_magnetic_atom": -2.7}, {"order": "parallel spins", "energy_meV_per_magnetic_atom": 0}, {"order": "spins opposed in none of the Pu–Pu pairs at 4.38 Å, half at 5.70 Å and all at 8.19 Å", "energy_meV_per_magnetic_atom": 5.0}, {"order": "spins opposed in none of the Pu–Pu pairs at 4.38 Å, half at 5.70 Å and none at 8.19 Å", "energy_meV_per_magnetic_atom": 6.8}, {"order": "spins opposed in all of the Pu–Pu pairs at 4.38 Å, all at 5.70 Å and half at 8.19 Å", "energy_meV_per_magnetic_atom": 19.6}]}, "structure": {"cell": {"a": 4.383, "b": 15.784, "c": 11.393}, "sites": [["Rb", "4c", 0, 0.2549, 0.25], ["Cu", "4c", 0, 0.5338, 0.25], ["Pu", "4a", 0, 0, 0], ["Te", "4c", 0, 0.9369, 0.25], ["Te", "8f", 0, 0.3729, 0.5619]], "relaxed_in": "r²SCAN+rVV10", "starting_structure": "a calculated one from the Open Quantum Materials Database"}, "ground_state": {"method": "r²SCAN+rVV10", "program": "dft", "energy_above_hull_meV_per_atom": 0}, "notes_on_the_results": {"notes": ["By their coarse meshes of k-points, the list's energies can be several meV off.", "Spins are parallel out to 7.19 Å, and opposed in all of the Pu–Pu pairs at 8.19 Å and in none at 8.77 Å. The spins form alternating (010) layers, 7.9 Å apart. The pairs that Te bridges at over 140° are Pu–Te–Pu at 5.70 Å (141°), all parallel.", "This is the lowest state found from nine collinear starts. The list's distances and energies, per Pu, are from rougher runs with fewer k-points, on the structure relaxed from parallel spins. With the full k-points, and relaxed only where that promised a gain, this state lies 2.8 meV per Pu below parallel spins. Relaxing this order promised next to no gain, so its structure is the one to which the parallel start relaxed. The list leaves out further states, from +11.4 up.", "In r²SCAN+rVV10, a gap as narrow as this crystal's is often half the real one, or less."]}}